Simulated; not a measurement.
{"formula": "Li8OBr3Cl3", "space_group": "R-3m", "property": "Bader charges", "method": {"name": "r²SCAN, with Bader's analysis of the density", "program": "our DFT code", "known_error": "In our tests on over 100 crystals, our DFT code's and VASP's mean charges of an element differed by 0.01 e in the median, and by about 0.3 e at most, in perchlorates, where our DFT code's match a calculation with all the electrons."}, "notes": ["A Bader charge is not an oxidation state: in a salt it's usually smaller, and in an alloy it also counts how the atoms share the space.", "Our own script averages the atoms' charges, and gives any maximum of the density on a bond between two like atoms of a non-metal or metalloid to those atoms.", "The remaining notes are on the crystal's structure and ground state.", "The gap in r²SCAN is typically 20 to 30% too narrow, by our tests."], "structure": {"cell": {"a": 7.252, "c": 18.1}, "sites": [["Li", "6c", 0, 0, 0.2564], ["Li", "18h", 0.1273, 0.8727, 0.061], ["O", "3a", 0, 0, 0], ["Br", "9d", 0.5, 0, 0.5], ["Cl", "9e", 0.5, 0, 0]], "relaxed_in": "r²SCAN", "starting_structure": "a calculated one from the Alexandria database"}, "values": {"mean_charges_e": {"Li": 0.9, "O": -1.74, "Br": -0.9, "Cl": -0.93}, "mean_basin_volumes_Å3": {"Li": 3.7, "O": 20.4, "Br": 37.3, "Cl": 33.1}}, "ground_state": {"method": "r²SCAN", "program": "our DFT code", "energy_above_hull_meV_per_atom": 36, "magnetic_order": "none"}, "notes_on_the_results": {"notes": ["The basins leave out 5% of the cell, where the density is under 0.001 electrons per bohr³."]}, "run_times": {"this_property": ["Our DFT code, r²SCAN single point with Bader charges (15 atoms, 5×5×5 k-mesh): 13 s on 4 vCPUs (Intel Xeon)."]}}